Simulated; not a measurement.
{"formula": "C9H6O3W", "space_group": "P2_1/m", "property": "refractive index and optical absorption", "method": {"name": "r²SCAN+rVV10 by independent particles, moved to HSE06's gap, without excitons, local fields, phonons or spin–orbit coupling", "program": "dft", "known_error": "In our tests on three crystals of molecules or rare-gas atoms the refractive index was 6 to 9% too high, partly because their relaxed cells are denser than the measured ones."}, "notes": ["If p, d or f levels of W form a band edge, spin–orbit coupling mixes them, which can brighten a weak or forbidden transition, though not one that parity forbids, and can shrink the spread between polarisations.", "The onsets rest on HSE06's gap, which is too narrow in such crystals, and leave out excitons, which lower a real edge and so take back much of that error, or reverse it. In our two tests, that gap lay 0.3 and 0.4 eV above the measured edge of absorption.", "Coordinates of k are in the reciprocal axes of the conventional cell.", "The remaining notes are on the crystal's structure and ground state.", "In a crystal of molecules, the gap in r²SCAN+rVV10 was typically 35 to 45% narrower than by G₀W₀ in our tests."], "caution": "Some of these results are doubtful; see the notes after them.", "structure": {"cell": {"a": 5.887, "b": 10.88, "c": 6.633, "beta": 99.57}, "sites": [["W", "2e", 0.1691, 0.25, 0.4793], ["H", "4f", 0.0957, 0.0203, 0.7468], ["H", "4f", 0.2659, 0.6355, 0.3818], ["H", "4f", 0.4564, 0.136, 0.8805], ["C", "2e", 0.9343, 0.25, 0.2345], ["C", "4f", 0.109, 0.6846, 0.3237], ["C", "4f", 0.0943, 0.1198, 0.7495], ["C", "4f", 0.2999, 0.1855, 0.824], ["C", "4f", 0.3408, 0.1286, 0.3491], ["O", "2e", 0.7833, 0.25, 0.0972], ["O", "4f", 0.4455, 0.0563, 0.2728]], "relaxed_in": "r²SCAN+rVV10", "starting_structure": "a measured one from the Crystallography Open Database"}, "values": {"refractive_index_at_long_wavelengths": 2.04, "electronic_permittivity": 4.17, "refractive_index_at_589_nm": 2.16, "refractive_index_at_589_nm_by_polarisation": {"along b": 2.07, "at 27° from a": 2.1, "at 17° from c": 2.29}, "birefringence_at_long_wavelengths": 0.141, "birefringence_at_589_nm": 0.225, "abbe_number": 11, "onset_of_direct_absorption_at_1_per_μm_eV": 3.63, "onset_above_band_gap_eV": 0.08, "onset_of_direct_absorption_at_10_per_μm_eV": 3.74, "direct_absorption_at_589_nm_per_μm": 0, "efficiency_of_an_ideal_solar_cell_0.5_μm_thick_by_direct_absorption_percent": 0.8}, "ground_state": {"method": "r²SCAN+rVV10", "program": "dft", "energy_above_hull_meV_per_atom": 350, "magnetic_order": "none"}, "notes_on_the_results": {"notes": ["Every transition is moved up by 0.67 eV, which makes the least direct gap 3.63 eV, as in HSE06. The band gap in HSE06 is 3.55 eV, and without phonons nothing is absorbed between the two.", "The transition across r²SCAN+rVV10's least direct gap, at the zone-boundary point k = (0.5, 0, 0), is weak: its Kane energy 2|p|²/m is 0.63 eV, as a mean over polarisations. The first transition at that point whose mean Kane energy is 1 eV or more lies 0.62 eV higher.", "Some polarisation reaches 1 per μm at 3.63 eV, and at 3.75 eV all of them do, a spread of 0.12 eV. The first polarisation lies at 23° from c and the last at 29° from a, 86° apart.", "Up to 11 eV, the mean ε₂, smoothed by 0.1 eV, has 7 peaks, of which the lowest in energy and the most prominent are 9.2 at 4.0 eV, 7.3 at 4.8 eV, 6.4 at 5.5 eV and 7.7 at 6.9 eV.", "Spin–orbit coupling, which is left out, narrows the least direct gap by 0.12 eV, and may move the onsets by as much.", "The remaining notes are on the crystal's structure and ground state.", "Its volume ends 6% smaller than in the measured structure from which it began. The calculation leaves out thermal and zero-point expansion."]}, "run_times": {"this_property": ["HSE06 single point with band energies (38 atoms, 32 k-points, bands at 1 k-point): 27 s on 32 vCPUs (Intel Xeon).", "r²SCAN+rVV10 single point with independent-particle optics (38 atoms, 40 k-points, 182 bands, k·p interpolation between the k-points): 27 s on 16 vCPUs (Intel Xeon).", "r²SCAN+rVV10 single point with independent-particle optics (38 atoms, 40 k-points, 1 k-point for the optics, 65 empty bands): 19 s on 16 vCPUs (Intel Xeon).", "Together these used 27 vCPU-minutes."]}}